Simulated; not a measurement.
{"formula": "CsSrScBr6", "space_group": "P-31c", "property": "spin–orbit splittings at the band edges", "method": {"name": "r²SCAN with spin–orbit coupling", "program": "dft", "known_error": "In our tests on 11 semiconductors with no atom heavier than tellurium, r²SCAN's split-off energies were typically 5% under the measured ones (in Carrier and Wei, arXiv:cond-mat/0403409), while its gaps are usually too narrow, and its spin splittings have had only one test against measurement (Sakano et al., arXiv:1205.3005)."}, "notes": ["The bands, and so the gap, were made self-consistent with spin–orbit coupling, with no atom moved.", "The crystal has an inversion, which with time reversal keeps every level twofold, so no band's spins are split.", "The remaining notes are on the crystal's structure and ground state.", "The gap of a halide in r²SCAN+rVV10 is typically 25 to 35% too narrow, by our tests."], "values": {"r²SCAN_gap_without_the_coupling_eV": 3.95, "r²SCAN_gap_with_the_coupling_eV": 3.85, "valence_top_at": "Γ", "conduction_bottom_at": "M", "valence_spin_splitting_meV": 0, "valence_spin_splitting_coefficient_α_eV_Å": 0, "conduction_spin_splitting_meV": 0, "conduction_spin_splitting_coefficient_α_eV_Å": 0}, "structure": {"cell": {"a": 7.49, "c": 14.992}, "sites": [["Cs", "2b", 0, 0, 0], ["Sr", "2c", "1/3", "2/3", 0.25], ["Sc", "2d", "2/3", "1/3", 0.25], ["Br", "12i", 0.037, 0.3922, 0.6447]], "relaxed_in": "r²SCAN+rVV10", "starting_structure": "a calculated one from the Alexandria database"}, "ground_state": {"method": "r²SCAN+rVV10", "program": "dft", "energy_above_hull_meV_per_atom": 70, "magnetic_order": "none"}, "notes_on_the_results": {"notes": ["Without the coupling, neither edge is a threefold level that lies clear of the other bands, so no split-off energy is given."]}, "run_times": {"this_property": ["r²SCAN single point, 2 runs (18 atoms): 16 s (18 k-points) and 27 s (75 k-points) on 4 vCPUs (Intel Xeon).", "r²SCAN single point with band energies, 3 runs (18 atoms, 18 k-points): from 13 s (bands at 28 k-points) to 18 s (bands at 30 k-points) on 16 vCPUs, summing to 46 s.", "r²SCAN+SOC single point with band energies (18 atoms, 18 k-points, with a search for the band edges over many further k-points): 26 s on 16 vCPUs (Intel Xeon).", "Together these used 22 vCPU-minutes."]}}